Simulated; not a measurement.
{"formula": "NaNdTiO4", "space_group": "P4/nmm", "property": "infrared spectrum", "method": {"name": "r²SCAN, from the harmonic vibrations at Γ and the Born charges", "program": "our DFT code", "known_error": "In our tests of r²SCAN on 200 measured infrared and Raman lines of 41 crystals, half of the frequencies were within 1.6% and nine in ten within 7%, soft ones worst, but no intensity was compared with a measurement; none of those tests used our PAW files with 4f in the core."}, "notes": ["By symmetry, the optical modes are 6A1g + B1g + 7Eg, seen in Raman spectra alone; 5A2u + 6Eu, seen in infrared spectra alone; and B2u, seen in neither.", "Only a few kinds of bond are examined in naming a mode's motion, so it may also stretch others.", "The lines are at their harmonic, transverse frequencies. Stability away from Γ wasn't calculated. Intensities are areas, averaged over directions and for a mole of the formula as it's written. A relative one has the largest as 100, and is null where symmetry forbids the line. Brackets give the direction of the field that is absorbed. Only the main shares of the kinetic energy are given.", "The remaining notes are on the crystal's structure and ground state.", "Nd is calculated as trivalent, with its 4f electrons held in the core, so their moment and levels are left out. Its PAW file is pslibrary's, regenerated with an added f projector that was set by agreement with VASP.", "The gap in r²SCAN is usually too narrow, but the 4f levels that are left out, above all Pr's and Tb's, can really lie inside a wide gap, and make the real one narrower still."], "structure": {"origin_choice": 2, "cell": {"a": 3.722, "c": 13.024}, "sites": [["Na", "2c", 0.25, 0.25, 0.0825], ["Nd", "2c", 0.25, 0.25, 0.3912], ["Ti", "2c", 0.25, 0.25, 0.773], ["O", "2c", 0.25, 0.25, 0.5704], ["O", "2c", 0.25, 0.25, 0.9071], ["O", "4f", 0.75, 0.25, 0.2645]], "relaxed_in": "r²SCAN", "starting_structure": "a calculated one from the Materials Project"}, "values": {"infrared_active_lines": 11, "strongest_line_cm-1": 328, "its_intensity_km_per_mol": 2514, "total_intensity_km_per_mol": 7272, "highest_polar_longitudinal_frequency_cm-1": 913, "lines": [{"frequency_cm-1": 65, "symmetry": "Eg", "relative_intensity": null, "raman_active": true, "kinetic_energy": "Nd 73%"}, {"frequency_cm-1": 84, "symmetry": "Eu (⊥ c)", "relative_intensity": 3, "raman_active": false, "kinetic_energy": "Na 83%"}, {"frequency_cm-1": 116, "symmetry": "Eg", "relative_intensity": null, "raman_active": true, "kinetic_energy": "Na 92%"}, {"frequency_cm-1": 133, "symmetry": "Eu (⊥ c)", "relative_intensity": 25, "raman_active": false, "kinetic_energy": "O 51%, Nd 27%, Ti 15%"}, {"frequency_cm-1": 145, "symmetry": "A1g", "relative_intensity": null, "raman_active": true, "kinetic_energy": "Ti 36%, Nd 34%, O 29%"}, {"frequency_cm-1": 145, "symmetry": "Eg", "relative_intensity": null, "raman_active": true, "kinetic_energy": "O 45%, Ti 33%, Nd 17%"}, {"frequency_cm-1": 151, "symmetry": "A2u (∥ c)", "relative_intensity": 3, "raman_active": false, "kinetic_energy": "Na 55%, Nd 22%"}, {"frequency_cm-1": 176, "symmetry": "Eu (⊥ c)", "relative_intensity": 17, "raman_active": false, "kinetic_energy": "O 90%"}, {"frequency_cm-1": 220, "symmetry": "A1g", "relative_intensity": null, "raman_active": true, "kinetic_energy": "Na 86%"}, {"frequency_cm-1": 227, "symmetry": "A2u (∥ c)", "relative_intensity": 9, "raman_active": false, "kinetic_energy": "Na 30%, Ti 27%, O 27%"}, {"frequency_cm-1": 237, "symmetry": "Eg", "relative_intensity": null, "raman_active": true, "kinetic_energy": "O 99%"}, {"frequency_cm-1": 244, "symmetry": "A1g", "relative_intensity": null, "raman_active": true, "kinetic_energy": "Nd 50%, Ti 26%"}, {"frequency_cm-1": 248, "symmetry": "Eu (⊥ c)", "relative_intensity": 0, "raman_active": false, "kinetic_energy": "O 71%, Ti 24%"}, {"frequency_cm-1": 278, "symmetry": "Eg", "relative_intensity": null, "raman_active": true, "kinetic_energy": "O 74%, Ti 21%"}, {"frequency_cm-1": 307, "symmetry": "B1g", "relative_intensity": null, "raman_active": true, "kinetic_energy": "O 100%"}, {"frequency_cm-1": 308, "symmetry": "B2u", "relative_intensity": null, "raman_active": false, "kinetic_energy": "O 100%"}, {"frequency_cm-1": 328, "symmetry": "Eu (⊥ c)", "relative_intensity": 100, "raman_active": false, "kinetic_energy": "O 69%, Ti 29%"}, {"frequency_cm-1": 331, "symmetry": "Eg", "relative_intensity": null, "raman_active": true, "kinetic_energy": "O 72%, Ti 25%"}, {"frequency_cm-1": 440, "symmetry": "A1g", "relative_intensity": null, "raman_active": true, "kinetic_energy": "O 99%"}, {"frequency_cm-1": 467, "symmetry": "A2u (∥ c)", "relative_intensity": 31, "raman_active": false, "kinetic_energy": "O 68%, Ti 17%"}, {"frequency_cm-1": 531, "symmetry": "A1g", "relative_intensity": null, "raman_active": true, "kinetic_energy": "O 87%"}, {"frequency_cm-1": 540, "symmetry": "A2u (∥ c)", "relative_intensity": 1, "raman_active": false, "kinetic_energy": "O 93%"}, {"frequency_cm-1": 629, "symmetry": "Eu (⊥ c)", "relative_intensity": 70, "raman_active": false, "kinetic_energy": "O 95%", "motion": "stretches Ti–O"}, {"frequency_cm-1": 629, "symmetry": "Eg", "relative_intensity": null, "raman_active": true, "kinetic_energy": "O 95%", "motion": "stretches Ti–O"}, {"frequency_cm-1": 831, "symmetry": "A2u (∥ c)", "relative_intensity": 30, "raman_active": false, "kinetic_energy": "O 77%, Ti 22%", "motion": "stretches Ti–O"}, {"frequency_cm-1": 905, "symmetry": "A1g", "relative_intensity": null, "raman_active": true, "kinetic_energy": "O 74%, Ti 26%", "motion": "stretches Ti–O"}]}, "ground_state": {"method": "r²SCAN", "program": "our DFT code", "energy_above_hull_meV_per_atom": 0, "magnetic_order_without_4f_moments": "none"}, "notes_on_the_results": {"notes": ["The Born charges, as means over directions and each element's atoms, are 1.22 for Na, 3.59 for Nd, 4.94 for Ti and −2.44 for O. A line's dipole needn't follow from the mean Born charges, since their principal values run from −4.55 to −1.18 for O."]}, "run_times": {"this_property": ["Our DFT code, r²SCAN DFPT Γ-point phonons, permittivity and Born charges with their ground state (14 atoms, 50 k-points, 144-point k-mesh for the field's response in a reduced basis, 288-point k-mesh for the sum of the electric susceptibility): 3.0 min on 16 vCPUs (AMD EPYC)."]}}